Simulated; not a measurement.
{"formula": "Ni5SnS2", "space_group": "I4/mmm", "property": "magnetic moments under pressure", "method": {"name": "r²SCAN+rVV10, from cells of slightly less and more volume with the shape and atoms relaxed, at 0 K", "program": "dft", "known_error": "In our tests of r²SCAN on three strongly magnetic metals, the net moment's fall with pressure was within 12% of the measured one in two of them, but three times too small in YFe₂, and in 29 crystals whose d ln m/d ln V was 1 or more, another meta-GGA found no magnetic order in half, and typically differed by a factor of two in the rest."}, "notes": ["Its molecules, chains or layers are only weakly bound to one another, so the modulus, and any slope per GPa, is rough.", "The values leave out spin–orbit coupling."], "caution": "The crystal's structure or ground state is in some doubt; see the notes after the results.", "structure": {"cell": {"a": 3.635, "c": 17.271}, "sites": [["Ni", "2a", 0, 0, 0], ["Ni", "8g", 0, 0.5, 0.1092], ["Sn", "2b", 0, 0, 0.5], ["S", "4e", 0, 0, 0.1796]], "relaxed_in": "r²SCAN+rVV10", "starting_structure": "a guess, made by putting other elements into a known structure and scaling its cell"}, "values": {"log_moment_slope_with_log_volume": 1.52, "hydrostatic_bulk_modulus_GPa": 53.7}, "ground_state": {"method": "r²SCAN+rVV10", "program": "dft", "energy_above_hull_meV_per_atom": 24, "magnetic_order": "antiferromagnetic", "kind_of_order_is_decided_in_this_method": false}, "notes_on_the_results": {"notes": ["With 2% less and more volume (steps of 0.02 in ln V), and the shape and atoms relaxed, in the same magnetic order, the pressure changes by +1.21 and −0.94 GPa, which is a bulk modulus of 53.7 GPa. Each 1% of volume changes a by 0.12% and c by 0.77%.", "The integral of the spin density's size, which is 0.20 μB per atom, changes by −3.44% when squeezed and by +2.65% when stretched, so d ln m/d ln V is 1.52.", "The remaining notes are on the crystal's structure and ground state.", "The magnetic order is undecided, since the lowest states are too close to rank with confidence. DFT often gives a metal weak moments that the real one lacks, so this one's may not be real."]}, "run_times": {"this_property": ["r²SCAN+rVV10 relaxation in a fixed cell, 7 runs (8 atoms, 800 k-points, spin-polarised): from 20 s (1 step) to 41 s (4 steps) on 16 vCPUs (AMD EPYC), summing to 3.5 min."]}}